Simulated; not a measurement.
{"formula": "K4AmF10", "space_group": "C2/m", "property": "relaxed structure and formation energy", "method": {"name": "r²SCAN", "program": "dft", "known_error": "On compounds of Pa to Cm in our tests, with or without rVV10, it missed over 50 measured formation enthalpies by 0.07 to 0.08 eV per atom and 147 volumes by 2.2% on average."}, "notes": ["The values with spin–orbit coupling rest on a further run, with no atom moved and the spins started along c. All the others leave it out. With Pa to Cm we haven't tested the coupling's effect on the formation energy against measurement, and it can differ much between functionals and between programs.", "The hull is built from a list of measured and predicted phases of these elements, in the same method. Most of those were relaxed by a learned potential and then loosely by DFT, which in a few left the potential's cell as it was.", "In our tests the cohesive energies of Th to Cm missed by up to 1 eV per atom.", "The density takes Am's mass number as 243.", "A label such as K1 counts that element's sites, in the structure's order.", "The formation energy is relative to bcc K, distorted double hcp Am (antiferromagnetic in r²SCAN, unlike the real metal) and F₂ molecules.", "Nearly all the compounds of Am from which the hull is built are copies of like elements' compounds, so a missing competing phase is likelier than usual.", "A partly filled 5f shell has several states in r²SCAN, and a calculation can end in one that is up to 0.1 eV per atom above the lowest, with another gap and another ranking of the magnetic orders. An order of the 5f electrons can distort a crystal far more here than it really does: in our tests it strained a cubic one by 3.5%. In our tests against measurement, r²SCAN bound trivalent americium too weakly, by about 0.8 eV for each Am atom, and tetravalent by 0.4. So it can make americium divalent where it really isn't.", "The moments on americium are the spins alone, without the orbital moment, which opposes the spin and is usually as large or larger. The real moments on americium, and their order, may be quite different, or they may vanish.", "Americium has no stable isotope, so this crystal is radioactive.", "Its gap is called direct or indirect in the zone of the magnetic cell, which is twice as large as the crystal's primitive cell and folds its bands. r²SCAN puts the filled 5f levels of americium too high and the empty ones too low, so the real gap may be much wider than r²SCAN's, as it was by 1.5 to 2 eV in our tests of three dioxides.", "r²SCAN can choose the wrong magnetic order, or give one to a crystal that really has none."], "caution": "Some of these results are doubtful; see the notes after them.", "values": {"formation_energy_eV_per_atom": -2.903, "energy_above_hull_meV_per_atom": 18, "cohesive_energy_eV_per_atom": 3.87, "band_gap_eV": 1.06, "gap_is_direct": true, "least_direct_gap_eV": 1.06, "density_g_per_cm3": 3.76, "volume_Å3_per_atom": 17.35, "magnetic_order": "antiferromagnetic", "kind_of_order_is_decided_in_this_method": false, "net_moment_μB_per_formula_unit": 0.0, "formation_energy_with_spin_orbit_eV_per_atom": -2.945, "band_gap_with_spin_orbit_eV": 0.99, "dimensions_of_bonding": 3, "is_polar": false, "nearest_neighbours_Å": {"F–F": 2.0, "Am–F": 2.17, "K–F": 2.59}, "neighbours": {"K1": "8 F at 2.59 to 2.70 Å [distorted KF₈ cube]", "K2": "8 F at 2.67 to 2.82 Å [distorted KF₈ cube]", "Am": "8 F (4 at 2.17 and 4 at 2.19 Å) [AmF₈ cube]", "F1": "1 F at 2.00 Å and 4 K (2 at 2.59 and 2 at 2.82 Å)", "F2": "1 Am at 2.17 Å and 3 K (1 at 2.62, 1 at 2.70 and 1 at 2.73 Å)", "F3": "1 Am at 2.19 Å and 3 K (1 at 2.66, 1 at 2.67 and 1 at 2.76 Å)"}, "shortest_distances_of_other_pairs_Å": {"K–K": 3.93}, "lowest_mixture_of_other_formulas": [{"formula": "K3AmF8", "space_group": "I4/mmm", "share_of_atoms": 0.8, "formation_energy_eV_per_atom": -3.139, "structure_is_by_analogy": true}, {"formula": "KF2", "space_group": "I4/mmm", "share_of_atoms": 0.2, "formation_energy_eV_per_atom": -2.048, "structure_is_from": "our own calculations"}], "energy_above_that_mixture_meV_per_atom": 18}, "structure": {"cell": {"a": 13.258, "b": 5.738, "c": 9.395, "beta": 133.26}, "sites": [["K", "4i", 0.2187, 0, 0.8301], ["K", "4i", 0.3923, 0, 0.5915], ["Am", "2a", 0, 0, 0], ["F", "4h", 0, 0.1746, 0.5], ["F", "8j", 0.0796, 0.2173, 0.9058], ["F", "8j", 0.1667, 0.2149, 0.2495]], "relaxed_in": "r²SCAN", "before_relaxation": {"source": "a guess, made by putting other elements into another crystal's structure, with its cell estimated from like compounds, by learned potentials and a fit to DFT's volumes", "space_group": "I4/m", "cell": {"a": 9.494, "c": 5.887}, "sites": [["K", "8h", 0.2005, 0.3971, 0], ["Am", "2a", 0, 0, 0], ["F", "4d", 0, 0.5, 0.25], ["F", "16i", 0.0834, 0.1674, 0.2129]]}}, "notes_on_the_results": {"notes": ["No distortion of lower symmetry was looked for, except any that an order of spins or orbitals brings, so the crystal may be unstable against one.", "The lowest orders that were compared lie within 1 meV per magnetic atom of each other, so in this method the crystal would order only below about 10 K, if at all, unless other pairs of spins couple more strongly.", "The crystal's relaxation began in space group I4/m with 15 atoms in the primitive cell, and didn't keep that symmetry.", "Another structure of this formula, one built by analogy with a form of K₄PuF₁₀, in space group I4/m, lies 18 meV per atom above the crystal.", "The magnetic order is undecided, since the lowest states are too close to rank with confidence."]}, "run_times": {"relaxation_and_ground_state": ["r²SCAN single point, 39 runs (spin-polarised): from 19 s (15 atoms, 32 k-points) to 32 min (30 atoms, 96 k-points) on 4 vCPUs, summing to 2.9 h.", "r²SCAN single point, 39 runs (spin-polarised): from 20 s (30 atoms, 45 k-points, light settings) to 12 min (30 atoms, 54 k-points, light settings) on 16 vCPUs, summing to 95 min.", "r²SCAN single point, 2 runs (30 atoms, 96 k-points, spin-polarised, light settings): 2.8 to 8.9 min each on 32 vCPUs.", "r²SCAN relaxation, 4 runs (spin-polarised): from 94 s (15 atoms, 160 k-points, 5 steps) to 25 min (30 atoms, 96 k-points, 15 steps) on 16 vCPUs, summing to 41 min.", "r²SCAN single point with band energies, 2 runs (30 atoms, 96 k-points, spin-polarised): 12 min (bands at 106 k-points) and 21 min (bands at 67 k-points) on 32 vCPUs (Intel Xeon).", "r²SCAN single point with band energies (30 atoms, 12 k-points, bands at 15 k-points, spin-polarised): 6.5 min on 4 vCPUs (Intel Xeon).", "r²SCAN+SOC single point with band energies (30 atoms, 12 k-points, bands at 15 k-points): 44 min on 4 vCPUs (Intel Xeon).", "Together these used 75 vCPU-hours."]}}